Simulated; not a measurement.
{"formula": "Fe5Co", "space_group": "P2/m", "property": "plasma frequency and Fermi velocity", "method": {"name": "r²SCAN", "program": "The DFT code and BoltzTraP2 26.3.1", "known_error": "In our tests on 28 metals, its plasma frequencies missed the measured ones by 13% in the median and were mostly too high, most of all in the magnets Fe and FeSn, at 1.7 and 2.6 times the measured."}, "notes": ["BoltzTraP2 interpolated the bands from 780 irreducible k-points. The sums over the Fermi surface are at 300 K, without spin–orbit coupling. The plasma frequency is Drude's, unscreened. All electrons are taken to have one mean free path λ, which isn't calculated. Correlations that make electrons heavier are left out.", "These are the figures of the magnetic order that is given, and can change much with that order.", "The remaining notes are on the crystal's structure and ground state.", "r²SCAN puts the magnetic metals Cr, Fe and Co too low in energy beside many of their compounds, so one that has been made can seem unstable, most of all where that element is among its competing phases.", "r²SCAN can give a metal moments that are too large, or that the real one lacks, and can choose the wrong order."], "caution": "The crystal's structure or ground state is in some doubt; see the notes after the results.", "values": {"plasma_frequency_eV": 6.1, "rms_fermi_velocity_1e5_m_per_s": 5.29, "resistivity_times_mean_free_path_1e-16_ohm_m2": 9.4, "lowest_plasma_frequency_eV": 5.87, "highest_plasma_frequency_eV": 6.25, "resistivity_times_mean_free_path_along_best_axis_1e-16_ohm_m2": 9.04, "resistivity_times_mean_free_path_along_worst_axis_1e-16_ohm_m2": 10.1, "spin_polarisation_of_current_percent": 59}, "structure": {"cell": {"a": 2.48, "b": 4.02, "c": 6.953, "beta": 90.43}, "sites": [["Fe", "1a", 0, 0, 0], ["Fe", "2m", 0.3212, 0, 0.3351], ["Fe", "2n", 0.3297, 0.5, 0.8315], ["Co", "1f", 0, 0.5, 0.5]], "relaxed_in": "r²SCAN", "starting_structure": "a calculated one from the Alexandria database"}, "ground_state": {"method": "r²SCAN", "program": "dft", "energy_above_hull_meV_per_atom": 22, "magnetic_order": "ferromagnetic"}, "notes_on_the_results": {"notes": ["The plasma frequency is 6.25 eV at 9° from the normal to the bc plane, 6.19 at 9° from c and 5.87 along b, with a root mean square of 6.10.", "The resistivity times λ is 9.04 × 10⁻¹⁶ Ω m² at 32° from [10−1], 9.15 at 19° from [101] and 10.1 along b, with a harmonic mean of 9.40.", "The mean plasma frequency is 5.45 eV for the majority spin and 2.75 eV for the minority spin, which add in squares. In these sums the two spins have 0.13 and 0.46 states per eV and atom, with root-mean-square velocities of 10.1 and 2.70 × 10⁵ m/s. With one relaxation time, the current's spin polarisation is 59%, in favour of the majority spin.", "The remaining notes are on the crystal's structure and ground state.", "Another structure of this formula, one from Alexandria in space group Cmmm, lies 17 meV per atom below the crystal."]}, "run_times": {"this_property": ["r²SCAN single point with band energies, 4 runs (6 atoms, 1,260 k-points, spin-polarised): from 18 s (bands at 297 k-points) to 26 s (bands at 320 k-points) on 16 vCPUs (AMD EPYC), summing to 87 s.", "BoltzTraP2, band interpolation and Boltzmann transport, 2 runs (6 atoms): 19 s (11 bands, 297 irreducible k-points) and 25 s (13 bands, 780 irreducible k-points) on 4 vCPUs (Intel Xeon).", "Together these used 26 vCPU-minutes."]}}